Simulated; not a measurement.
{"formula": "LaCu(SO4)2", "space_group": "P-3m1", "property": "effective masses", "method": {"name": "r²SCAN without spin–orbit coupling or phonons, as the bare bands' conductivity masses, averaged over each edge's carriers at 300 K", "program": "The DFT code and BoltzTraP2 26.3.1"}, "notes": ["A carrier's mass is the harmonic mean over directions.", "The distance to the next band is the least at one k-point, among the states within 0.1 eV of the edge.", "A density-of-states mass gives the effective density of states at 300 K, and can lie under the conductivity mass where a band isn't parabolic.", "Values are capped at 50 mₑ. A heavier mass is only rough, and the interpolation's noise can make it far too light.", "The remaining notes are on the crystal's structure and ground state.", "r²SCAN binds monovalent Cu in oxides too weakly against divalent Cu and the metal, by about 0.1 eV for each Cu atom in our test against measurement. So it makes Cu₂O unstable against CuO and Cu, though the real one is stable.", "r²SCAN puts Cu's and Ag's filled d levels too high, so such a compound's gap is typically 0.8 to 1.5 eV too narrow, and can close."], "caution": "Some of these results are doubtful; see the notes after them.", "structure": {"cell": {"a": 5.161, "c": 7.092}, "sites": [["La", "1a", 0, 0, 0], ["Cu", "1b", 0, 0, 0.5], ["S", "2d", "1/3", "2/3", 0.2153], ["O", "2d", "1/3", "2/3", 0.0038], ["O", "6i", 0.1763, 0.8237, 0.2798]], "relaxed_in": "r²SCAN", "starting_structure": "a calculated one from the Alexandria database"}, "values": {"electron_mass_mₑ": "over 50", "electron_masses_by_direction_mₑ": {"in the ab plane": "over 50", "along c": "over 50"}, "electron_density_of_states_mass_mₑ": 48, "effective_density_of_conduction_states_at_300_K_per_cm3": 8.3e+21, "conduction_bottom_at": "K", "distance_to_the_next_conduction_band_eV": 0.01, "hole_mass_mₑ": 48, "hole_masses_by_direction_mₑ": {"in the ab plane": 33, "along c": "over 50"}, "hole_density_of_states_mass_mₑ": 42, "effective_density_of_valence_states_at_300_K_per_cm3": 6.8e+21, "valence_top_at": "M", "distance_to_the_next_valence_band_eV": 0.0}, "ground_state": {"method": "r²SCAN", "program": "dft", "energy_above_hull_meV_per_atom": 87, "magnetic_order": "none"}, "notes_on_the_results": {"notes": ["The conduction band comes within 0.02 eV of its bottom at M too.", "Electrons, whose edge lies at K: 150 mₑ in the ab plane and 1900 along c, with a harmonic mean of 220. Their band comes within 0.02 eV of that edge at M, where the gap counts as direct. Their density-of-states mass, with all bands and valleys, is 47.9 mₑ. At the edge's own wavevector, the next band lies 0.10 eV higher. Among the states within 0.1 eV of the edge, that vertical distance falls to about 0.01 eV.", "Holes, whose edge lies at M: 32.8 mₑ in the ab plane and 460 along c, with a harmonic mean of 47.5. Their density-of-states mass, with all bands and valleys, is 42.0 mₑ. At the edge's own wavevector, the next band lies 0.13 eV lower. Among the states within 0.1 eV of the edge, that vertical distance falls to zero.", "HSE06 puts the conduction bottom at Γ, so the electrons' masses may differ from these.", "The gap of these bands, 1.37 eV, is well under HSE06's with spin–orbit coupling, 3.90, so their edges may be other states than the real ones, or have other shapes."], "on_the_method": {"known_error": "We have no test on bands as narrow as its electrons' and holes', whose masses depend strongly on the functional, and whose real carriers often hop as small polarons."}}, "run_times": {"this_property": ["r²SCAN single point with band energies, 2 runs (12 atoms, 72 k-points): 13 s (bands at 50 k-points) and 13 s (bands at 44 k-points) on 4 vCPUs (AMD EPYC).", "r²SCAN single point with band energies, 2 runs (12 atoms, 72 k-points, bands at 320 k-points): 10 s each on 16 vCPUs (AMD EPYC).", "BoltzTraP2, band interpolation and Boltzmann transport (12 atoms, 11 bands, 54 irreducible k-points): 7 s on 4 vCPUs (AMD EPYC).", "Together these used 7.5 vCPU-minutes."]}}